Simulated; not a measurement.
{"formula": "Mg2In2Se5", "space_group": "P-3m1", "property": "dielectric response", "method": {"name": "r²SCAN perturbation theory for the field, and r²SCAN+rVV10 finite displacements for the vibrations, at 0 K", "program": "dft", "known_error": "In our tests against measurements, in r²SCAN, electronic permittivities of main-group and closed-shell compounds were typically 4% too high (65 crystals), and static ones under 20 were 4% off (85, mostly measured at room temperature)."}, "notes": ["In our tests on crystals that have gaps under 1.5 eV and no Pb or Bi, the electronic permittivity was up to 40% off.", "The indices and the reflectance, at normal incidence, hold well below the gap and above the vibrations, and the polarisability is by Clausius and Mossotti's relation. A single permittivity is a mean over directions, and the single index and the reflectance follow from the mean electronic permittivity. The principal indices are listed lowest first, and the birefringence is their spread.", "Tensors have x along a and y in the plane of a and b, and a Born tensor is that of the atom at its site's listed position, with a row for each direction of the field. An element's sites are numbered in the structure's order.", "The listed frequencies are harmonic, at Γ and transverse, with each degenerate set given once. Stability away from Γ wasn't calculated."], "caution": "Some of these results are doubtful; see the notes after them.", "structure": {"cell": {"a": 4.021, "c": 16.431}, "sites": [["Mg", "2d", "1/3", "2/3", 0.0957], ["In", "2d", "1/3", "2/3", 0.6714], ["Se", "1a", 0, 0, 0], ["Se", "2d", "1/3", "2/3", 0.404], ["Se", "2d", "1/3", "2/3", 0.8233]], "relaxed_in": "r²SCAN+rVV10", "starting_structure": "a calculated one, made by putting other elements into a structure from the Materials Project or the Crystallography Open Database and relaxing it with the learned potential PET-OMat"}, "values": {"static_permittivity": 12.0, "electronic_permittivity": 6.3, "ionic_permittivity": 5.69, "refractive_index": 2.51, "principal_refractive_indices": [2.481, 2.481, 2.567], "birefringence": 0.086, "reflectance_below_the_gap": 0.185, "electronic_polarisability_Å3_per_formula_unit": 35.1, "static_permittivity_tensor": [[13.5, 0, 0], [0, 13.5, 0], [0, 0, 9.05]], "electronic_permittivity_tensor": [[6.15, 0, 0], [0, 6.15, 0], [0, 0, 6.59]], "born_charges_e": [{"site": "Mg", "mean": 2.35, "tensor": [[2.48, 0, 0], [0, 2.48, 0], [0, 0, 2.11]]}, {"site": "In", "mean": 2.61, "tensor": [[2.82, 0, 0], [0, 2.82, 0], [0, 0, 2.21]]}, {"site": "Se1", "mean": -2.6, "tensor": [[-2.72, 0, 0], [0, -2.72, 0], [0, 0, -2.38]]}, {"site": "Se2", "mean": -1.99, "tensor": [[-2.41, 0, 0], [0, -2.41, 0], [0, 0, -1.15]]}, {"site": "Se3", "mean": -1.68, "tensor": [[-1.53, 0, 0], [0, -1.53, 0], [0, 0, -1.98]]}], "infrared_active_frequencies_cm-1": [29, 82, 121, 175, 177, 212, 256, 262], "permittivity_that_each_adds": [0.5, 1.13, 0.0, 1.31, 0.2, 1.92, 0.61, 0.0], "other_optical_frequencies_cm-1": [25, 56, 60, 176, 176, 220, 262, 303], "highest_polar_longitudinal_frequency_cm-1": 292}, "ground_state": {"method": "r²SCAN+rVV10", "program": "dft", "energy_above_hull_meV_per_atom": 11, "magnetic_order": "none"}, "notes_on_the_results": {"notes": ["The least direct gap is only 1.06 eV in r²SCAN+rVV10, whose gaps are usually too narrow, so the electronic permittivity and the figures that grow with it may be too large. In our tests r²SCAN's ε∞ was 7% above measurement in GaAs, but 29% in Cu₂O, whose band edge has d states.", "Of the 5.69 that the ions add to the mean permittivity, 1.92 comes from the vibration at 212 cm⁻¹ (kinetic energy 79% Mg and 21% Se), 1.31 from that at 175 cm⁻¹ (61% Se and 39% In) and 1.13 from that at 82 cm⁻¹ (98% Se). The lowest vibration that adds 0.1 or more is at 29 cm⁻¹ (61% Se, 27% In and 12% Mg), and adds 0.50. The polar vibrations' mean frequency, weighted by what each adds and taken over inverse squares, is 81 cm⁻¹.", "The lowest optical vibration's kinetic energy is 61% In and 39% Se, and the highest one's 77% Mg and 19% Se.", "The structure's symmetry forbids piezoelectricity.", "The remaining notes are on the crystal's structure and ground state.", "At its size, the gap in r²SCAN+rVV10 is typically 20 to 40% too narrow, by our tests, and can be under half the real one."]}, "run_times": {"this_property": ["r²SCAN+rVV10 finite-difference Γ-point phonons with their ground state (9 atoms, 144 k-points): 49 s on 16 vCPUs (AMD EPYC).", "r²SCAN DFPT permittivity and Born charges with their ground state (9 atoms, 144 k-points, 288-point k-mesh for the density and further k-points of its own for the field's response): 2.7 min on 4 vCPUs (AMD EPYC 9R45).", "Together these used 24 vCPU-minutes."]}}